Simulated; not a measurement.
{"formula": "LaYCu2O2S2", "space_group": "P4mm", "property": "Seebeck coefficient against doping and temperature", "of": {"carriers": "electrons"}, "method": {"name": "Boltzmann equation at a constant relaxation time, on r²SCAN's bands with spin–orbit coupling", "program": "The DFT code and BoltzTraP2 26.3.1", "known_error": "In our only tests with gaps over 1 eV in r²SCAN, on three oxides and TiCoSb, whose gaps reach 2.2 eV, it fell short of all 14 measured coefficients, typically by a third. Our checks add no k-points between the lines that a note describes, so a value can occasionally be off by several times what they show, above all where many bands cross near an edge, as in a supercell."}, "notes": ["Each mass is that of one parabolic band with as many electrons and the same conductivity or Seebeck coefficient.", "The values without an axis are for grains of all orientations side by side.", "While one sign of carrier conducts, the coefficient depends on how the relaxation time changes with energy, and not on its length. The second set of values has scattering in proportion to the density of states, which in doped crystals missed measurements by more, nearly always falling short, and sometimes had the wrong sign.", "Doping only moves the Fermi level in the static crystal's bands, which is crude at 10²¹ per cm³. Phonon drag and polarons are left out, and whether the crystal can be so doped or so heated isn't calculated.", "The remaining notes are on the crystal's structure and ground state.", "r²SCAN binds monovalent Cu in oxides too weakly against divalent Cu and the metal, by about 0.1 eV for each Cu atom in our test against measurement. So it makes Cu₂O unstable against CuO and Cu, though the real one is stable.", "r²SCAN puts Cu's and Ag's filled d levels too high, so such a compound's gap is typically 0.6 to 1.1 eV too narrow, and can close."], "values": {"net_doping_per_cm3": [1e+18, 1e+19, 1e+20, 1e+21], "seebeck_coefficient_microvolt_per_K": {"300 K": [-392, -205, -94, -30], "600 K": [-524, -331, -176, -65], "900 K": [-612, -416, -237, -101]}, "seebeck_coefficient_with_scattering_by_density_of_states_microvolt_per_K": {"300 K": [-336, -150, -8, -17], "600 K": [-428, -233, -67, -23], "900 K": [-497, -301, -123, -29]}, "seebeck_coefficient_by_axis_microvolt_per_K": {"a": {"300 K": [-394, -208, -101, -31], "600 K": [-533, -340, -184, -65], "900 K": [-620, -424, -244, -99]}, "c": {"300 K": [-381, -192, -51, 8], "600 K": [-473, -278, -107, -54], "900 K": [-544, -348, -169, -136]}}, "conductivity_over_relaxation_time_1e18_per_ohm_m_s": {"300 K": [0.063, 0.62, 5.2, 34], "600 K": [0.054, 0.53, 4.7, 33], "900 K": [0.045, 0.45, 4.1, 31]}, "conductivity_over_relaxation_time_by_axis_1e18_per_ohm_m_s": {"a": {"300 K": [0.077, 0.75, 6.7, 50], "600 K": [0.068, 0.67, 6.2, 48], "900 K": [0.06, 0.59, 5.6, 44]}, "c": {"300 K": [0.036, 0.34, 2.2, 3.1], "600 K": [0.024, 0.23, 1.6, 3.6], "900 K": [0.015, 0.15, 1.2, 4.4]}}, "undoped_seebeck_coefficient_microvolt_per_K": {"900 K": -616}, "undoped_seebeck_coefficient_with_scattering_by_density_of_states_microvolt_per_K": {"900 K": -1029}, "undoped_seebeck_coefficient_by_axis_microvolt_per_K": {"a": {"900 K": -594}, "c": {"900 K": -806}}, "undoped_conductivity_over_relaxation_time_1e18_per_ohm_m_s": {"900 K": 5.2e-05}, "undoped_conductivity_over_relaxation_time_by_axis_1e18_per_ohm_m_s": {"a": {"900 K": 7e-05}, "c": {"900 K": 1.6e-05}}, "undoped_carriers_of_each_sign_per_cm3": {"900 K": 880000000000000.0}, "fermi_level_above_the_conduction_band_bottom_eV": {"300 K": [-0.05, 0.02, 0.14, 0.37], "600 K": [-0.17, -0.05, 0.1, 0.36], "900 K": [-0.33, -0.15, 0.05, 0.33]}, "conductivity_mass_in_electron_masses": {"300 K": [0.45, 0.46, 0.54, 0.82], "600 K": [0.53, 0.53, 0.6, 0.85], "900 K": [0.63, 0.63, 0.68, 0.92]}, "seebeck_mass_in_electron_masses": {"300 K": [0.45, 0.47, 0.72, 1.0], "600 K": [0.63, 0.65, 0.83, 1.1], "900 K": [0.83, 0.84, 0.94, 1.2]}, "highest_power_factor_over_relaxation_time_1e10_W_per_m_K2_s": {"300 K": 6.7, "600 K": 18, "900 K": 32}, "doping_at_that_power_factor_per_cm3": {"300 K": 3e+20, "600 K": 3e+20, "900 K": 5e+20}, "seebeck_coefficient_at_that_power_factor_microvolt_per_K": {"300 K": -76, "600 K": -117, "900 K": -132}, "with_a_coefficient_of_at_least_100_microvolt_per_K": {"highest_power_factor_over_relaxation_time_1e10_W_per_m_K2_s": {"300 K": 3.8}, "doping_at_that_power_factor_per_cm3": {"300 K": 7e+19}, "seebeck_coefficient_at_that_power_factor_microvolt_per_K": {"300 K": -101}}, "gap_of_these_bands_eV": 1.92}, "structure": {"cell": {"a": 3.898, "c": 8.435}, "sites": [["La", "1a", 0, 0, 0], ["Y", "1b", 0.5, 0.5, 0.285], ["Cu", "2c", 0.5, 0, 0.6387], ["O", "2c", 0.5, 0, 0.1568], ["S", "1a", 0, 0, 0.4778], ["S", "1b", 0.5, 0.5, 0.8089]], "relaxed_in": "r²SCAN", "starting_structure": "a calculated one from the Open Quantum Materials Database"}, "ground_state": {"method": "r²SCAN", "program": "dft", "energy_above_hull_meV_per_atom": 29, "magnetic_order": "none"}, "notes_on_the_results": {"notes": ["The bands have a gap of 1.92 eV, against a gap of 1.93 eV without spin–orbit coupling. r²SCAN puts empty f bands too low and filled ones too high, so these results would be unreliable if the narrow f bands of La lay near a band edge, which this calculation doesn't tell.", "Within 0.3 eV of their bottom, the conduction bands have minima at Γ (one valley) and at Γ (one valley, 0.17 eV higher).", "The sums count the calculated bands' states within 1.2 eV of the band edges, with BoltzTraP2's limit on the Fermi function's argument (fd._FD_XMAX) set to 60. For the second set, our script finds the mean squared velocity at each energy in bins of 0.005 meV, on up to eight randomly shifted k-meshes.", "BoltzTraP2 interpolated the bands from 288 k-points that symmetry leaves distinct, and misses further points near the edges by about 1 meV. The crystal's lattice planes lie up to 8.4 Å apart, so each k-point near a band edge was put on a line of 12 across the zone, at right angles to those planes. As a check, the sums were repeated with lines of half as many, and with a Fourier series that is smoother from one line to the next, each time with other random shifts. That changes the given tables of Seebeck coefficients and conductivities by 3% or less, with a coefficient's size taken as at least 86 μV/K and at most 500.", "The undoped values hang on the gap, and the coefficient above all on the assumption that electrons and holes have the same relaxation time. At 900 K they hold only for a perfect crystal, since a real one's defects can outnumber so few carriers. At 300 and 600 K so few carriers cross the gap that they aren't given.", "The highest power factor is sought among the dopings of 10¹⁷ to 10²¹ per cm³ that give the coefficient the carriers' own sign, and leave the Fermi level within 0.5 eV of the gap. At 300 K its coefficient is under 100 μV/K in size, so the carriers' own conduction of heat would leave a poor thermoelectric."]}, "run_times": {"this_property": ["r²SCAN+SOC single point with band energies, 3 runs (8 atoms, 64 k-points): from 6 s (bands at 30 k-points) to 12 s (bands at 40 k-points) on 16 vCPUs, summing to 29 s.", "r²SCAN+SOC single point with band energies (8 atoms, 64 k-points, bands at 194 k-points): 3.7 min on 4 vCPUs (Intel Xeon).", "BoltzTraP2, band interpolation and Boltzmann transport, 3 runs (8 atoms, 14 bands): from 16 s to 26 s (both of those: 288 irreducible k-points) on 4 vCPUs (AMD EPYC), summing to 63 s.", "BoltzTraP2, band interpolation and search for valleys (8 atoms, 14 bands, 100 irreducible k-points): 3 s on 4 vCPUs (Intel Xeon).", "Together these used 27 vCPU-minutes."]}}